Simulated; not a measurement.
{"formula": "C28H32MnN10O8", "space_group": "P-1", "property": "relaxed structure and formation energy", "method": {"name": "r²SCAN+rVV10", "program": "dft", "known_error": "On molecular and organic crystals with hydrogen in our tests, none with a Hubbard U, it put 14 formation energies 0.1 eV per atom below their measured enthalpies, and made volumes 5% too small, on average. Its competing phases and elements may have used one too. Put on one zero, their energies agreed within 0.13 meV per atom in nine of ten, but about one magnetic run in fifty ended in another state."}, "notes": ["DFT took every step of the relaxation. No distortion of lower symmetry was looked for, except any that an order of spins or orbitals brings, so the crystal may be unstable against one.", "The hull is built from a list of measured and predicted phases of these elements, in the same method. Most of those were relaxed by a learned potential and then loosely by DFT, which in a few left the potential's cell as it was.", "In our tests the cohesive energies of 22 transition metals missed by 0.4 eV per atom on average, and a compound carries its elements' errors in proportion.", "The formation energy leaves out zero-point energy, which matters with so much hydrogen.", "An organic compound can lie far above the hull and still keep, since its bonds change only over high barriers.", "The groups are judged by their atoms' distances, and leave out bonds to metals.", "A label such as C1 counts that element's sites, in the structure's order.", "The formation energy is relative to antiferromagnetic δ-Mn (lower in r²SCAN+rVV10 than its usual form), graphite, O₂ molecules, N₂ molecules and H₂ molecules.", "Our list of phases has no other structure of this formula, so none was compared.", "Without a U, the gap in r²SCAN+rVV10 of a compound with moments on an open d shell can be several times too narrow.", "r²SCAN+rVV10 can choose the wrong magnetic order, or give one to a crystal that really has none."], "caution": "Some of these results are doubtful; see the notes after them.", "values": {"formation_energy_eV_per_atom": -0.186, "energy_above_hull_meV_per_atom": 287, "cohesive_energy_eV_per_atom": 4.8, "band_gap_eV": 1.95, "gap_is_direct": false, "least_direct_gap_eV": 1.96, "density_g_per_cm3": 1.55, "volume_Å3_per_atom": 9.36, "magnetic_order": "ferromagnetic", "kind_of_order_is_decided_in_this_method": false, "net_moment_μB_per_formula_unit": 5.0, "covalent_groups_of_non_metals_per_formula_unit": {"C14H14N4": 2, "H2O": 2, "NO3": 2}, "dimensions_of_bonding": 1, "is_polar": false, "nearest_neighbours_Å": {"O–H": 0.98, "C–H": 1.08, "O–N": 1.24, "C–N": 1.32, "C–C": 1.37, "Mn–O": 2.2}, "neighbours": {"Mn": "2 O at 2.20 Å and 4 N (2 at 2.23 and 2 at 2.24 Å) [MnO₂N₄ octahedron]", "C1 and C13": "1 H at 1.08 Å and 2 N at 1.32 to 1.35 Å (N–C–N 111°)", "C2 and C14": "2 H at 1.09 to 1.10 Å (107 to 109° apart), 1 N at 1.45 to 1.47 Å and 1 C at 1.51 Å (N–C–C 110 to 114°)", "C3, C8, C9 and C10": "1 H at 1.08 Å, 1 C at 1.37 Å and 1 N at 1.37 to 1.38 Å (C–C–N 106 to 110°)", "C4 and C11": "3 C at 1.39 to 1.51 Å", "C5, C6, C7 and C12": "1 H at 1.08 to 1.09 Å and 2 C at 1.39 to 1.40 Å (C–C–C 120 to 121°)", "O1": "2 H at 0.98 and 0.99 Å (107° apart) and 1 Mn at 2.20 Å", "O2, O3 and O4": "1 N at 1.24 to 1.26 Å", "N1 and N3": "2 C at 1.32 to 1.38 Å (106° apart) and 1 Mn at 2.23 to 2.24 Å", "N2 and N4": "3 C at 1.35 to 1.47 Å", "N5": "3 O (1 at 1.24 and 2 at 1.26 Å)", "H1, H2, H3, H4, H5, H7, H8, H10, H11, H12, H13, H14, H15 and H16": "1 C at 1.08 to 1.10 Å", "H6": "1 O at 0.99 Å, facing 1 O at 1.70 Å (O–H···O 171°)", "H9": "1 O at 0.98 Å, facing 1 O at 1.79 Å (O–H···O 170°)"}, "lowest_mixture_of_other_formulas": [{"formula": "NH4CH2O2N", "space_group": "Ibam", "share_of_atoms": 0.395, "formation_energy_eV_per_atom": -0.731, "structure_is_from": "the Materials Project"}, {"formula": "C", "share_of_atoms": 0.319}, {"formula": "NH3", "space_group": "P2_13", "share_of_atoms": 0.169, "formation_energy_eV_per_atom": -0.365, "structure_is_from": "the Materials Project"}, {"formula": "NH3·H2O", "space_group": "Pbca", "share_of_atoms": 0.089, "formation_energy_eV_per_atom": -0.675}, {"formula": "Mn3O4", "space_group": "I4_1/amd", "share_of_atoms": 0.029, "formation_energy_eV_per_atom": -2.125}], "energy_above_that_mixture_meV_per_atom": 287}, "structure": {"cell": {"a": 7.998, "b": 9.942, "c": 10.625, "alpha": 100.52, "beta": 106.92, "gamma": 106.99}, "sites": [["Mn", "1a", 0, 0, 0], ["C", "2i", 0.0421, 0.9098, 0.273], ["C", "2i", 0.0904, 0.8543, 0.498], ["C", "2i", 0.2075, 0.3463, 0.0457], ["C", "2i", 0.1664, 0.733, 0.5094], ["C", "2i", 0.2127, 0.6625, 0.4062], ["C", "2i", 0.1851, 0.6881, 0.6279], ["C", "2i", 0.2744, 0.5469, 0.4216], ["C", "2i", 0.3003, 0.0908, 0.3217], ["C", "2i", 0.3105, 1.0506, 0.4391], ["C", "2i", 0.3806, 0.4561, 0.1091], ["C", "2i", 0.2516, 0.5758, 0.6454], ["C", "2i", 0.2948, 0.5039, 0.5406], ["C", "2i", 0.4092, 0.2406, 0.089], ["C", "2i", 0.2913, 0.5418, 0.7812], ["O", "2i", 0.1646, 0.8812, 0.9306], ["O", "2i", 0.3786, 0.1938, 0.7481], ["O", "2i", 0.3404, 0.7725, 0.1188], ["O", "2i", 0.4306, 0.0207, 0.8337], ["N", "2i", 0.1318, 1.0018, 0.218], ["N", "2i", 0.1445, 0.9356, 0.4066], ["N", "2i", 0.2266, 0.2119, 0.0339], ["N", "2i", 0.5071, 0.387, 0.1357], ["N", "2i", 0.4883, 0.1473, 0.8205], ["H", "2i", 0.0712, 0.3548, 0.0089], ["H", "2i", 0.0635, 0.1908, 0.5402], ["H", "2i", 0.0977, 0.1721, 0.7779], ["H", "2i", 0.1395, 0.9324, 0.5997], ["H", "2i", 0.2016, 0.6968, 0.3136], ["H", "2i", 0.24, 0.8514, 1.0041], ["H", "2i", 0.1485, 0.7424, 0.7085], ["H", "2i", 0.3059, 0.4901, 0.3395], ["H", "2i", 0.252, 0.9392, 0.8957], ["H", "2i", 0.4248, 0.5743, 0.1389], ["H", "2i", 0.4033, 0.1776, 0.3067], ["H", "2i", 0.4161, 0.0938, 0.541], ["H", "2i", 0.2136, 0.5816, 0.8388], ["H", "2i", 0.3454, 0.415, 0.5524], ["H", "2i", 0.2559, 0.4243, 0.7684], ["H", "2i", 0.4732, 0.1594, 0.0995]], "relaxed_in": "r²SCAN+rVV10", "before_relaxation": {"source": "a measured one from the Crystallography Open Database", "space_group": "P-1", "cell": {"a": 8.393, "b": 9.843, "c": 10.634, "alpha": 98.11, "beta": 108.42, "gamma": 98.77}, "sites": [["Mn", "1a", 0, 0, 0], ["C", "2i", 0.03, 0.881, 0.2698], ["C", "2i", 0.064, 0.8091, 0.4925], ["C", "2i", 0.132, 0.3417, 0.0642], ["C", "2i", 0.1594, 0.6912, 0.5202], ["C", "2i", 0.167, 0.5941, 0.4168], ["C", "2i", 0.237, 0.6769, 0.6523], ["C", "2i", 0.248, 0.4846, 0.4432], ["C", "2i", 0.2586, 0.0332, 0.318], ["C", "2i", 0.2641, 0.9879, 0.4333], ["C", "2i", 0.2753, 0.4433, 0.1064], ["C", "2i", 0.3199, 0.568, 0.6811], ["C", "2i", 0.3261, 0.4721, 0.5759], ["C", "2i", 0.3427, 0.2396, 0.0902], ["C", "2i", 0.4068, 0.5573, 0.8265], ["O", "2i", 0.1944, 0.9066, 0.9405], ["O", "2i", 0.3562, 0.1999, 0.7364], ["O", "2i", 0.3986, 0.7775, 0.1143], ["O", "2i", 0.4241, 0.0255, 0.8242], ["N", "2i", 0.1113, 0.9668, 0.2149], ["N", "2i", 0.1169, 0.8907, 0.4016], ["N", "2i", 0.1746, 0.2121, 0.0539], ["N", "2i", 0.4103, 0.3777, 0.1226], ["N", "2i", 0.4591, 0.1495, 0.8143], ["H", "2i", 0.0208, 0.3569, 0.0449], ["H", "2i", 0.0582, 0.2304, 0.5475], ["H", "2i", 0.0755, 0.1794, 0.7775], ["H", "2i", 0.084, 0.8715, 0.5776], ["H", "2i", 0.1166, 0.6027, 0.3276], ["H", "2i", 0.2271, 0.8372, 0.9727], ["H", "2i", 0.2331, 0.7419, 0.7232], ["H", "2i", 0.2505, 0.419, 0.3722], ["H", "2i", 0.2602, 0.9783, 0.9347], ["H", "2i", 0.2812, 0.5397, 0.1216], ["H", "2i", 0.3438, 0.1005, 0.3103], ["H", "2i", 0.3512, 0.0174, 0.5173], ["H", "2i", 0.3511, 0.6026, 0.8827], ["H", "2i", 0.3826, 0.399, 0.5939], ["H", "2i", 0.3933, 0.4591, 0.8329], ["H", "2i", 0.4078, 0.1708, 0.093]]}}, "measured": ["The calculation began from the structure of COD 2232198 (Wang et al., Acta Crystallographica E, 2011, doi:10.1107/S1600536811039882)."], "notes_on_the_results": {"notes": ["The crystal's relaxation moved far from the starting structure.", "Its volume ends 8% smaller than in the measured structure from which it began. The calculation leaves out thermal and zero-point expansion.", "The strongest bonds, judged by their lengths, form chains and separate NO₃ groups, and the shortest contact between those is O–H at 1.70 Å. Between atoms other than H it is O–O at 2.68 Å.", "Started from a learned potential's guess instead, DFT ends with 74 of the 79 atoms over 0.15 Å from the places that are given, by up to 1.28 Å for H, in a cell that is strained by up to 14%. That is 55 meV higher for all 79 atoms together, though on another k-mesh.", "The magnetic order is undecided, since the lowest states are too close to rank with confidence. The spins lie 8.0 Å or more apart and hardly couple, so they would be paramagnetic at all but the lowest temperatures.", "The band gap runs from the top of the valence bands at the zone-boundary point k = (0.5, 0, −0.5) in the majority spin to the bottom of the conduction bands at Γ in the other. The least direct gap within one spin lies at Γ. Here k is in the reciprocal axes of the conventional cell."]}, "run_times": {"relaxation_and_ground_state": ["The learned potential PET-OMat, first guess at the structure, which DFT may not use (79 atoms): 42 s on 4 vCPUs (AMD EPYC).", "r²SCAN+rVV10 single point, 36 runs (spin-polarised): from 17 s (79 atoms, 18 k-points, light settings) to 98 s (158 atoms, 36 k-points, light settings) on 16 vCPUs, summing to 19 min.", "r²SCAN+rVV10 relaxation, 13 runs (spin-polarised): from 18 s (79 atoms, 12 k-points, 2 steps) to 2.5 min (158 atoms, 36 k-points, 2 steps) on 16 vCPUs, summing to 21 min.", "r²SCAN+rVV10 single point with band energies, 2 runs (79 atoms, 72 k-points, spin-polarised): 95 s (bands at 29 k-points) and 2.1 min (bands at 84 k-points) on 16 vCPUs (AMD EPYC).", "Together these used 12 vCPU-hours."]}}